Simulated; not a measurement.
{"material": "amorphous Sc₀.₅Si₀.₅O₁.₀₇N₀.₄₆ on 4H-SiC", "family": "amorphous insulators on GaN and silicon carbide", "design": {"channel": "4H-SiC", "host": "Sc", "guest": "Si", "share": 0.5, "nitrogen": 0.3}, "what": "one periodic stack of amorphous Sc₀.₅Si₀.₅O₁.₀₇N₀.₄₆ and 4H-SiC(0001), with two interfaces", "formula": "Sc22C120H24N24O53Si142", "method": "Quenched from the melt with the learned potential PET-MAD, and partly relaxed in r²SCAN with the channel's inner planes held. The barriers use this stack's line-up, HSE06 edges for the channel, and dielectric-dependent PBE0 edges for the vibrating glass. The channel is two mirrored halves, whose backs are capped with hydrogen and face each other across a gap.", "check_against_measurements": {"summary": "Barriers for holes were compared with 18 photoemission values from three groups, mostly of simple oxides on GaN. A change of insulator within one group's values was 0.63 eV off, against 1.03 eV for predicting no change, but among the metal oxides alone it was hardly better than predicting no change. Barriers for electrons failed the same check (1.6 eV off, no better than no change), and oxynitrides, the interface's own dipole and the other properties are unchecked.", "properties": {"barrier for holes": {"bar": "missed, with an error in a change of 0.63 eV, where 0.5 was allowed and predicting no change gives 1.03", "least_change_taken_as_resolved": "0.65 eV"}}, "failed": {"barrier for electrons": "an error in a change of 1.63 eV, against a bar of 0.50 and 1.60 for predicting no change"}}, "known_limit": "Against 12 measured cases on GaN and SiC, ten of this method's conduction edges were within about 0.8 eV, as often high as low. MgO's was about 3 eV too low, and that of an oxide of Al and Ti 1.5 eV too high. So a change in the barrier for electrons between insulators was no better than predicting none.", "caveats": ["By our own rule, a cell is partly crystallised if its cations' strongest Bragg peak is over half a perfect crystal's. Glassy ones have 0.15 to 0.4 of it, and some lie between.", "The hybrid's gaps of these glasses can miss those of real films by about 2 eV either way. Silica's is 9.9 eV against a measured 8.9 (Afanas'ev and Stesmans, 2000), and MgO's barriers on GaN are 2.3 eV for holes and 0.1 for electrons, against a measured 1.2 and 2.8 (Supardan and colleagues, 2019)."], "against_photoemission": "This very pair wasn't compared. In the check's SiO₂ on 4H-SiC, the insulator's conduction edge over the channel's valence edge is 0.13 eV above one group's measured value, and the barrier for holes is 0.88 eV above one group's measured value. Nitrogen moves the valence edge, and this design may miss by another amount.", "quench_ps": 14.1, "partly_crystallised": false, "strongest_bragg_peak_of_the_cations": 0.199, "barriers_ev": {"electrons": 1.26, "holes": 1.227}, "r2scan_gap_at_one_k_point_ev": 2.349, "largest_force_left_ev_angstrom": 0.052, "structure_from_learned_potential": {"lattice_angstrom": [[9.228, 5.328, 0.0], [-9.228, 5.328, 0.0], [0.0, 0.0, 45.416]], "sites_fractional": [["Si", 0.0027, 0.5047, 0.6028], ["Si", 0.1687, 0.836, 0.6027], ["Si", 0.0037, 0.003, 0.6045], ["Si", 0.1699, 0.3353, 0.6029], ["Si", 0.3349, 0.668, 0.6012], ["Si", 0.3367, 0.1717, 0.6065], ["Si", 0.5027, 0.5037, 0.6043], ["Si", 0.6683, 0.8334, 0.6009], ["Si", 0.5032, 0.0021, 0.6043], ["Si", 0.6673, 0.3333, 0.6033], ["Si", 0.8307, 0.668, 0.6049], ["Si", 0.8271, 0.1621, 0.6033], ["C", 0.1673, 0.6688, 0.5886], ["C", 0.3356, 0.0031, 0.5909], ["C", 0.1703, 0.1694, 0.5897], ["C", 0.335, 0.5012, 0.5893], ["C", 0.5014, 0.8355, 0.5892], ["C", 0.5017, 0.3359, 0.5904], ["C", 0.6675, 0.6671, 0.5886], ["C", 0.8351, 0.001, 0.5891], ["C", 0.6661, 0.1673, 0.589], ["C", 0.8352, 0.5023, 0.5904], ["C", 0.0003, 0.8334, 0.5905], ["C", 0.9988, 0.3338, 0.5911], ["Si", 0.1663, 0.667, 0.5473], ["Si", 0.3337, 0.0011, 0.5486], ["Si", 0.1678, 0.1671, 0.5484], ["Si", 0.3339, 0.4997, 0.5478], ["Si", 0.5002, 0.834, 0.5476], ["Si", 0.4997, 0.3335, 0.5486], ["Si", 0.6669, 0.6663, 0.5476], ["Si", 0.834, 0.0003, 0.5478], ["Si", 0.6662, 0.1665, 0.5478], ["Si", 0.8336, 0.5007, 0.5483], ["Si", 0.9998, 0.8333, 0.5484], ["Si", 0.9995, 0.3331, 0.5483], ["C", 0.1667, 0.5, 0.5342], ["C", 0.3333, 0.8333, 0.5342], ["C", 0.1667, 1.0, 0.5342], ["C", 0.3333, 0.3333, 0.5342], ["C", 0.5, 0.6667, 0.5342], ["C", 0.5, 0.1667, 0.5342], ["C", 0.6667, 0.5, 0.5342], ["C", 0.8333, 0.8333, 0.5342], ["C", 0.6667, 1.0, 0.5342], ["C", 0.8333, 0.3333, 0.5342], ["C", 0.0, 0.6667, 0.5342], ["C", 0.0, 0.1667, 0.5342], ["Si", 0.1667, 0.5, 0.4925], ["Si", 0.3333, 0.8333, 0.4925], ["Si", 0.1667, 1.0, 0.4925], ["Si", 0.3333, 0.3333, 0.4925], ["Si", 0.5, 0.6667, 0.4925], ["Si", 0.5, 0.1667, 0.4925], ["Si", 0.6667, 0.5, 0.4925], ["Si", 0.8333, 0.8333, 0.4925], ["Si", 0.6667, 1.0, 0.4925], ["Si", 0.8333, 0.3333, 0.4925], ["Si", 0.0, 0.6667, 0.4925], ["Si", 0.0, 0.1667, 0.4925], ["C", 0.1667, 0.6667, 0.4786], ["C", 0.3333, 0.0, 0.4786], ["C", 0.1667, 0.1667, 0.4786], ["C", 0.3333, 0.5, 0.4786], ["C", 0.5, 0.8333, 0.4786], ["C", 0.5, 0.3333, 0.4786], ["C", 0.6667, 0.6667, 0.4786], ["C", 0.8333, 0.0, 0.4786], ["C", 0.6667, 0.1667, 0.4786], ["C", 0.8333, 0.5, 0.4786], ["C", 0.0, 0.8333, 0.4786], ["C", 0.0, 0.3333, 0.4786], ["Si", 0.1667, 0.6667, 0.4371], ["Si", 0.3333, 0.0, 0.4371], ["Si", 0.1667, 0.1667, 0.4371], ["Si", 0.3333, 0.5, 0.4371], ["Si", 0.5, 0.8333, 0.4371], ["Si", 0.5, 0.3333, 0.4371], ["Si", 0.6667, 0.6667, 0.4371], ["Si", 0.8333, 0.0, 0.4371], ["Si", 0.6667, 0.1667, 0.4371], ["Si", 0.8333, 0.5, 0.4371], ["Si", 0.0, 0.8333, 0.4371], ["Si", 0.0, 0.3333, 0.4371], ["C", 1.0, 0.5, 0.4233], ["C", 0.1667, 0.8333, 0.4233], ["C", 0.0, 0.0, 0.4233], ["C", 0.1667, 0.3333, 0.4233], ["C", 0.3333, 0.6667, 0.4233], ["C", 0.3333, 0.1667, 0.4233], ["C", 0.5, 0.5, 0.4233], ["C", 0.6667, 0.8333, 0.4233], ["C", 0.5, 1.0, 0.4233], ["C", 0.6667, 0.3333, 0.4233], ["C", 0.8333, 0.6667, 0.4233], ["C", 0.8333, 0.1667, 0.4233], ["Si", 1.0, 0.5, 0.3816], ["Si", 0.1667, 0.8333, 0.3816], ["Si", 0.0, 0.0, 0.3816], ["Si", 0.1667, 0.3333, 0.3816], ["Si", 0.3333, 0.6667, 0.3816], ["Si", 0.3333, 0.1667, 0.3816], ["Si", 0.5, 0.5, 0.3816], ["Si", 0.6667, 0.8333, 0.3816], ["Si", 0.5, 1.0, 0.3816], ["Si", 0.6667, 0.3333, 0.3816], ["Si", 0.8333, 0.6667, 0.3816], ["Si", 0.8333, 0.1667, 0.3816], ["C", 0.1667, 0.6667, 0.3678], ["C", 0.3333, 0.0, 0.3678], ["C", 0.1667, 0.1667, 0.3678], ["C", 0.3333, 0.5, 0.3678], ["C", 0.5, 0.8333, 0.3678], ["C", 0.5, 0.3333, 0.3678], ["C", 0.6667, 0.6667, 0.3678], ["C", 0.8333, 0.0, 0.3678], ["C", 0.6667, 0.1667, 0.3678], ["C", 0.8333, 0.5, 0.3678], ["C", 0.0, 0.8333, 0.3678], ["C", 0.0, 0.3333, 0.3678], ["H", 0.1667, 0.6667, 0.3442], ["H", 0.3333, 0.0, 0.3442], ["H", 0.1667, 0.1667, 0.3442], ["H", 0.3333, 0.5, 0.3442], ["H", 0.5, 0.8333, 0.3442], ["H", 0.5, 0.3333, 0.3442], ["H", 0.6667, 0.6667, 0.3442], ["H", 0.8333, 0.0, 0.3442], ["H", 0.6667, 0.1667, 0.3442], ["H", 0.8333, 0.5, 0.3442], ["H", 0.0, 0.8333, 0.3442], ["H", 0.0, 0.3333, 0.3442], ["Si", 0.0058, 0.507, 0.998], ["Si", 0.1676, 0.8433, 0.0012], ["Si", 0.0038, 0.0066, 0.0008], ["Si", 0.1688, 0.3374, 0.9986], ["Si", 0.3341, 0.6817, 0.0025], ["Si", 0.3375, 0.1744, 0.9975], ["Si", 0.5096, 0.5086, 0.9992], ["Si", 0.6654, 0.834, 0.0015], ["Si", 0.5025, 0.0065, 0.0012], ["Si", 0.6701, 0.3369, 0.9976], ["Si", 0.8395, 0.6722, 0.9997], ["Si", 0.8405, 0.1711, 0.0006], ["C", 0.1657, 0.674, 0.0148], ["C", 0.3377, 0.0083, 0.0141], ["C", 0.1718, 0.1736, 0.0139], ["C", 0.3378, 0.5093, 0.0112], ["C", 0.503, 0.8411, 0.0152], ["C", 0.5031, 0.3391, 0.0123], ["C", 0.6713, 0.6709, 0.0143], ["C", 0.8342, 0.0022, 0.0136], ["C", 0.6718, 0.1703, 0.0128], ["C", 0.8367, 0.5028, 0.0125], ["C", 0.0019, 0.8399, 0.0144], ["C", 0.0036, 0.3387, 0.0135], ["Si", 0.1657, 0.6676, 0.0559], ["Si", 0.3341, 0.0019, 0.0555], ["Si", 0.168, 0.168, 0.0552], ["Si", 0.3339, 0.501, 0.0548], ["Si", 0.5003, 0.8348, 0.0563], ["Si", 0.5003, 0.3342, 0.0546], ["Si", 0.6675, 0.6667, 0.0557], ["Si", 0.8338, 0.0005, 0.0556], ["Si", 0.6677, 0.1676, 0.0552], ["Si", 0.8339, 0.5001, 0.0545], ["Si", 0.0004, 0.8344, 0.0557], ["Si", 0.0004, 0.3342, 0.0552], ["C", 0.1667, 0.5, 0.0692], ["C", 0.3333, 0.8333, 0.0692], ["C", 0.1667, 1.0, 0.0692], ["C", 0.3333, 0.3333, 0.0692], ["C", 0.5, 0.6667, 0.0692], ["C", 0.5, 0.1667, 0.0692], ["C", 0.6667, 0.5, 0.0692], ["C", 0.8333, 0.8333, 0.0692], ["C", 0.6667, 1.0, 0.0692], ["C", 0.8333, 0.3333, 0.0692], ["C", 0.0, 0.6667, 0.0692], ["C", 0.0, 0.1667, 0.0692], ["Si", 0.1667, 0.5, 0.1109], ["Si", 0.3333, 0.8333, 0.1109], ["Si", 0.1667, 1.0, 0.1109], ["Si", 0.3333, 0.3333, 0.1109], ["Si", 0.5, 0.6667, 0.1109], ["Si", 0.5, 0.1667, 0.1109], ["Si", 0.6667, 0.5, 0.1109], ["Si", 0.8333, 0.8333, 0.1109], ["Si", 0.6667, 1.0, 0.1109], ["Si", 0.8333, 0.3333, 0.1109], ["Si", 0.0, 0.6667, 0.1109], ["Si", 0.0, 0.1667, 0.1109], ["C", 0.1667, 0.6667, 0.1248], ["C", 0.3333, 0.0, 0.1248], ["C", 0.1667, 0.1667, 0.1248], ["C", 0.3333, 0.5, 0.1248], ["C", 0.5, 0.8333, 0.1248], ["C", 0.5, 0.3333, 0.1248], ["C", 0.6667, 0.6667, 0.1248], ["C", 0.8333, 0.0, 0.1248], ["C", 0.6667, 0.1667, 0.1248], ["C", 0.8333, 0.5, 0.1248], ["C", 0.0, 0.8333, 0.1248], ["C", 0.0, 0.3333, 0.1248], ["Si", 0.1667, 0.6667, 0.1663], ["Si", 0.3333, 0.0, 0.1663], ["Si", 0.1667, 0.1667, 0.1663], ["Si", 0.3333, 0.5, 0.1663], ["Si", 0.5, 0.8333, 0.1663], ["Si", 0.5, 0.3333, 0.1663], ["Si", 0.6667, 0.6667, 0.1663], ["Si", 0.8333, 0.0, 0.1663], ["Si", 0.6667, 0.1667, 0.1663], ["Si", 0.8333, 0.5, 0.1663], ["Si", 0.0, 0.8333, 0.1663], ["Si", 0.0, 0.3333, 0.1663], ["C", 1.0, 0.5, 0.1801], ["C", 0.1667, 0.8333, 0.1801], ["C", 0.0, 0.0, 0.1801], ["C", 0.1667, 0.3333, 0.1801], ["C", 0.3333, 0.6667, 0.1801], ["C", 0.3333, 0.1667, 0.1801], ["C", 0.5, 0.5, 0.1801], ["C", 0.6667, 0.8333, 0.1801], ["C", 0.5, 1.0, 0.1801], ["C", 0.6667, 0.3333, 0.1801], ["C", 0.8333, 0.6667, 0.1801], ["C", 0.8333, 0.1667, 0.1801], ["Si", 1.0, 0.5, 0.2218], ["Si", 0.1667, 0.8333, 0.2218], ["Si", 0.0, 0.0, 0.2218], ["Si", 0.1667, 0.3333, 0.2218], ["Si", 0.3333, 0.6667, 0.2218], ["Si", 0.3333, 0.1667, 0.2218], ["Si", 0.5, 0.5, 0.2218], ["Si", 0.6667, 0.8333, 0.2218], ["Si", 0.5, 1.0, 0.2218], ["Si", 0.6667, 0.3333, 0.2218], ["Si", 0.8333, 0.6667, 0.2218], ["Si", 0.8333, 0.1667, 0.2218], ["C", 0.1667, 0.6667, 0.2356], ["C", 0.3333, 0.0, 0.2356], ["C", 0.1667, 0.1667, 0.2356], ["C", 0.3333, 0.5, 0.2356], ["C", 0.5, 0.8333, 0.2356], ["C", 0.5, 0.3333, 0.2356], ["C", 0.6667, 0.6667, 0.2356], ["C", 0.8333, 0.0, 0.2356], ["C", 0.6667, 0.1667, 0.2356], ["C", 0.8333, 0.5, 0.2356], ["C", 0.0, 0.8333, 0.2356], ["C", 0.0, 0.3333, 0.2356], ["H", 0.1667, 0.6667, 0.2592], ["H", 0.3333, 0.0, 0.2592], ["H", 0.1667, 0.1667, 0.2592], ["H", 0.3333, 0.5, 0.2592], ["H", 0.5, 0.8333, 0.2592], ["H", 0.5, 0.3333, 0.2592], ["H", 0.6667, 0.6667, 0.2592], ["H", 0.8333, 0.0, 0.2592], ["H", 0.6667, 0.1667, 0.2592], ["H", 0.8333, 0.5, 0.2592], ["H", 0.0, 0.8333, 0.2592], ["H", 0.0, 0.3333, 0.2592], ["N", 0.8048, 0.6583, 0.6426], ["Si", 0.8011, 0.2866, 0.7691], ["O", 0.3114, 0.8397, 0.9157], ["N", 0.7124, 0.8535, 0.7633], ["O", 0.8557, 0.1617, 0.9628], ["O", 0.384, 0.4444, 0.8402], ["Sc", 0.8171, 0.4977, 0.6654], ["O", 0.7237, 0.7533, 0.9197], ["N", 0.3963, 0.0407, 0.8638], ["N", 0.0172, 0.0235, 0.9627], ["Sc", 0.666, 0.8488, 0.8879], ["N", 0.6577, 0.1287, 0.848], ["Si", 0.024, 0.7637, 0.7936], ["O", 0.6408, 0.2672, 0.7716], ["O", 0.8625, 0.35, 0.8016], ["Sc", 0.5063, 0.2463, 0.7372], ["Sc", 0.1219, 0.5028, 0.7203], ["O", 0.663, 0.8192, 0.6375], ["Sc", 0.2063, 0.527, 0.9411], ["Si", 0.0044, 0.3126, 0.8914], ["Si", 0.5194, 0.6013, 0.8297], ["O", 0.3643, 0.1102, 0.7005], ["O", 0.9111, 0.6126, 0.8088], ["O", 0.2087, 0.6813, 0.687], ["O", 0.0077, 0.7222, 0.8806], ["O", 0.0221, 0.5363, 0.6409], ["O", 0.1722, 0.3407, 0.6395], ["N", 0.9093, 0.0517, 0.8086], ["O", 0.9772, 0.779, 0.7596], ["Sc", 0.6967, 0.6957, 0.7324], ["O", 0.1921, 0.8066, 0.7951], ["N", 0.1813, 0.8692, 0.9629], ["N", 0.3458, 0.1782, 0.6445], ["N", 0.1105, 0.9738, 0.9123], ["Si", 0.7577, 0.3965, 0.8909], ["O", 0.8854, 0.4096, 0.7434], ["Si", 0.3295, 0.8602, 0.9502], ["Sc", 0.1941, 0.0834, 0.7352], ["Sc", 0.6861, 0.1737, 0.9385], ["O", 0.5287, 0.9878, 0.6962], ["N", 0.3284, 0.1683, 0.9589], ["O", 0.1199, 0.8897, 0.709], ["Sc", 0.1669, 0.0104, 0.6673], ["N", 0.657, 0.314, 0.9608], ["Si", 0.9808, 0.1417, 0.7151], ["O", 0.3273, 0.7175, 0.9664], ["O", 0.2016, 0.4456, 0.7517], ["O", 0.6607, 0.7266, 0.6882], ["Sc", 0.8996, 0.7228, 0.9235], ["Sc", 0.3379, 0.897, 0.7168], ["O", 0.6824, 0.5004, 0.7464], ["Sc", 0.3687, 0.5169, 0.8851], ["Si", 0.5002, 0.1, 0.832], ["Si", 0.0333, 0.7395, 0.728], ["O", 0.7992, 0.1376, 0.765], ["N", 0.4917, 0.6119, 0.7466], ["Sc", 0.5079, 0.3328, 0.9338], ["N", 0.4391, 0.641, 0.9207], ["Sc", 0.8528, 0.1949, 0.8278], ["O", 0.1228, 0.1473, 0.6951], ["N", 0.6668, 0.3373, 0.7], ["Sc", 0.5247, 0.1668, 0.6699], ["Si", 0.6601, 0.6743, 0.6547], ["O", 0.4893, 0.6875, 0.8039], ["Sc", 0.3579, 0.2483, 0.8573], ["Si", 0.0113, 0.1715, 0.9482], ["Si", 0.3451, 0.4563, 0.7369], ["Si", 0.8557, 0.0186, 0.7721], ["Sc", 0.9915, 0.172, 0.6597], ["N", 0.3402, 0.021, 0.7537], ["O", 0.3161, 0.6695, 0.637], ["N", 0.8749, 0.9131, 0.8675], ["Si", 0.5303, 0.7501, 0.77], ["O", 0.851, 0.6837, 0.9645], ["O", 0.4267, 0.8254, 0.7623], ["O", 0.3541, 0.3058, 0.742], ["N", 0.1528, 0.3303, 0.9607], ["Si", 0.7805, 0.4619, 0.7247], ["O", 0.4599, 0.9901, 0.8054], ["Sc", 0.2086, 0.8865, 0.8851], ["O", 0.5357, 0.5269, 0.9619], ["O", 0.3148, 0.4629, 0.7014], ["O", 0.5196, 0.0066, 0.6401], ["O", 0.1589, 0.4572, 0.8989], ["O", 0.0034, 0.2977, 0.7037], ["O", 0.6628, 0.5864, 0.8247], ["O", 0.8418, 0.0372, 0.6939], ["O", 0.5377, 0.6946, 0.8601], ["O", 0.0039, 0.8654, 0.8191], ["O", 0.4898, 0.9925, 0.9633], ["O", 0.8752, 0.3438, 0.9034], ["Si", 0.1684, 0.0188, 0.9483], ["O", 0.7781, 0.4493, 0.8565], ["Sc", 0.866, 0.6814, 0.8496], ["Si", 0.1843, 0.6776, 0.6528], ["N", 0.1346, 0.1046, 0.8563], ["O", 0.6158, 0.0025, 0.9022], ["O", 0.7565, 0.5234, 0.9099], ["O", 0.0359, 0.5194, 0.9628], ["N", 0.994, 0.1618, 0.9098], ["Si", 0.5658, 0.0949, 0.8809], ["Sc", 0.6563, 0.9525, 0.6715], ["Sc", 0.3393, 0.3674, 0.6659], ["O", 0.9976, 0.2884, 0.8571], ["O", 0.175, 0.8216, 0.6404], ["O", 0.3959, 0.3502, 0.896], ["O", 0.5013, 0.252, 0.8242], ["N", 0.6015, 0.2426, 0.9018], ["N", 0.9975, 0.075, 0.7473], ["Sc", 0.7082, 0.4186, 0.8119], ["O", 0.6363, 0.8127, 0.9661], ["N", 0.9001, 0.6142, 0.7067], ["Si", 0.3495, 0.91, 0.7788], ["O", 0.1541, 0.7005, 0.7385], ["Si", 0.0316, 0.0427, 0.8885], ["Si", 0.9815, 0.9962, 0.8348], ["Si", 0.5794, 0.6803, 0.9421], ["N", 0.5068, 0.5239, 0.6421], ["N", 0.0152, 0.0133, 0.6413], ["O", 0.8137, 0.1432, 0.6395], ["O", 0.6759, 0.3288, 0.6393]]}, "structure_after_r2scan": {"lattice_angstrom": [[9.228, 5.328, 0.0], [-9.228, 5.328, 0.0], [0.0, 0.0, 45.416]], "sites_fractional": [["Si", 0.9986, 0.5001, 0.6028], ["Si", 0.166, 0.8315, 0.6027], ["Si", 0.0012, 0.9992, 0.6045], ["Si", 0.1668, 0.3317, 0.6032], ["Si", 0.3317, 0.6643, 0.6014], ["Si", 0.3332, 0.1678, 0.6065], ["Si", 0.4998, 0.4998, 0.604], ["Si", 0.6656, 0.829, 0.6017], ["Si", 0.5006, 0.9991, 0.6037], ["Si", 0.6648, 0.3297, 0.6037], ["Si", 0.8284, 0.6637, 0.6051], ["Si", 0.8254, 0.1592, 0.6035], ["C", 0.1646, 0.665, 0.5886], ["C", 0.3326, 0.9994, 0.5909], ["C", 0.1676, 0.1665, 0.5898], ["C", 0.3321, 0.4981, 0.5894], ["C", 0.4994, 0.8319, 0.5896], ["C", 0.4995, 0.3323, 0.5905], ["C", 0.6657, 0.6645, 0.5888], ["C", 0.832, 0.9971, 0.5895], ["C", 0.6646, 0.1648, 0.5891], ["C", 0.8321, 0.4984, 0.5905], ["C", 0.9983, 0.8298, 0.5906], ["C", 0.9967, 0.3307, 0.5912], ["Si", 0.1658, 0.6664, 0.5474], ["Si", 0.3331, 0.0005, 0.5486], ["Si", 0.1675, 0.1667, 0.5485], ["Si", 0.3333, 0.4991, 0.5479], ["Si", 0.5001, 0.8333, 0.5478], ["Si", 0.4994, 0.3328, 0.5487], ["Si", 0.6667, 0.666, 0.5478], ["Si", 0.8333, 0.9994, 0.5481], ["Si", 0.6662, 0.1663, 0.5479], ["Si", 0.833, 0.4999, 0.5483], ["Si", 0.9994, 0.8326, 0.5485], ["Si", 0.9991, 0.3325, 0.5484], ["C", 0.1667, 0.5, 0.5342], ["C", 0.3333, 0.8333, 0.5342], ["C", 0.1667, 1.0, 0.5342], ["C", 0.3333, 0.3333, 0.5342], ["C", 0.5, 0.6667, 0.5342], ["C", 0.5, 0.1667, 0.5342], ["C", 0.6667, 0.5, 0.5342], ["C", 0.8333, 0.8333, 0.5342], ["C", 0.6667, 1.0, 0.5342], ["C", 0.8333, 0.3333, 0.5342], ["C", 0.0, 0.6667, 0.5342], ["C", 0.0, 0.1667, 0.5342], ["Si", 0.1667, 0.5, 0.4925], ["Si", 0.3333, 0.8333, 0.4925], ["Si", 0.1667, 1.0, 0.4925], ["Si", 0.3333, 0.3333, 0.4925], ["Si", 0.5, 0.6667, 0.4925], ["Si", 0.5, 0.1667, 0.4925], ["Si", 0.6667, 0.5, 0.4925], ["Si", 0.8333, 0.8333, 0.4925], ["Si", 0.6667, 1.0, 0.4925], ["Si", 0.8333, 0.3333, 0.4925], ["Si", 0.0, 0.6667, 0.4925], ["Si", 0.0, 0.1667, 0.4925], ["C", 0.1667, 0.6667, 0.4786], ["C", 0.3333, 0.0, 0.4786], ["C", 0.1667, 0.1667, 0.4786], ["C", 0.3333, 0.5, 0.4786], ["C", 0.5, 0.8333, 0.4786], ["C", 0.5, 0.3333, 0.4786], ["C", 0.6667, 0.6667, 0.4786], ["C", 0.8333, 0.0, 0.4786], ["C", 0.6667, 0.1667, 0.4786], ["C", 0.8333, 0.5, 0.4786], ["C", 0.0, 0.8333, 0.4786], ["C", 0.0, 0.3333, 0.4786], ["Si", 0.1667, 0.6667, 0.4371], ["Si", 0.3333, 0.0, 0.4371], ["Si", 0.1667, 0.1667, 0.4371], ["Si", 0.3333, 0.5, 0.4371], ["Si", 0.5, 0.8333, 0.4371], ["Si", 0.5, 0.3333, 0.4371], ["Si", 0.6667, 0.6667, 0.4371], ["Si", 0.8333, 0.0, 0.4371], ["Si", 0.6667, 0.1667, 0.4371], ["Si", 0.8333, 0.5, 0.4371], ["Si", 0.0, 0.8333, 0.4371], ["Si", 0.0, 0.3333, 0.4371], ["C", 1.0, 0.5, 0.4233], ["C", 0.1667, 0.8333, 0.4233], ["C", 0.0, 0.0, 0.4233], ["C", 0.1667, 0.3333, 0.4233], ["C", 0.3333, 0.6667, 0.4233], ["C", 0.3333, 0.1667, 0.4233], ["C", 0.5, 0.5, 0.4233], ["C", 0.6667, 0.8333, 0.4233], ["C", 0.5, 1.0, 0.4233], ["C", 0.6667, 0.3333, 0.4233], ["C", 0.8333, 0.6667, 0.4233], ["C", 0.8333, 0.1667, 0.4233], ["Si", 1.0, 0.5, 0.3816], ["Si", 0.1667, 0.8333, 0.3816], ["Si", 0.0, 0.0, 0.3816], ["Si", 0.1667, 0.3333, 0.3816], ["Si", 0.3333, 0.6667, 0.3816], ["Si", 0.3333, 0.1667, 0.3816], ["Si", 0.5, 0.5, 0.3816], ["Si", 0.6667, 0.8333, 0.3816], ["Si", 0.5, 1.0, 0.3816], ["Si", 0.6667, 0.3333, 0.3816], ["Si", 0.8333, 0.6667, 0.3816], ["Si", 0.8333, 0.1667, 0.3816], ["C", 0.1667, 0.6667, 0.3678], ["C", 0.3333, 0.0, 0.3678], ["C", 0.1667, 0.1667, 0.3678], ["C", 0.3333, 0.5, 0.3678], ["C", 0.5, 0.8333, 0.3678], ["C", 0.5, 0.3333, 0.3678], ["C", 0.6667, 0.6667, 0.3678], ["C", 0.8333, 0.0, 0.3678], ["C", 0.6667, 0.1667, 0.3678], ["C", 0.8333, 0.5, 0.3678], ["C", 0.0, 0.8333, 0.3678], ["C", 0.0, 0.3333, 0.3678], ["H", 0.1667, 0.6667, 0.3442], ["H", 0.3333, 0.0, 0.3442], ["H", 0.1667, 0.1667, 0.3442], ["H", 0.3333, 0.5, 0.3442], ["H", 0.5, 0.8333, 0.3442], ["H", 0.5, 0.3333, 0.3442], ["H", 0.6667, 0.6667, 0.3442], ["H", 0.8333, 0.0, 0.3442], ["H", 0.6667, 0.1667, 0.3442], ["H", 0.8333, 0.5, 0.3442], ["H", 0.0, 0.8333, 0.3442], ["H", 0.0, 0.3333, 0.3442], ["Si", 0.0033, 0.5029, 0.998], ["Si", 0.1657, 0.8381, 0.0015], ["Si", 0.0011, 0.002, 0.001], ["Si", 0.1652, 0.3325, 0.9984], ["Si", 0.3316, 0.6759, 0.0022], ["Si", 0.3341, 0.1689, 0.9975], ["Si", 0.5075, 0.5036, 0.9993], ["Si", 0.6617, 0.8281, 0.001], ["Si", 0.499, 0.0009, 0.0011], ["Si", 0.6677, 0.3316, 0.997], ["Si", 0.8373, 0.6682, 0.9993], ["Si", 0.8378, 0.1665, 0.0006], ["C", 0.1642, 0.6696, 0.0148], ["C", 0.3356, 0.0043, 0.0143], ["C", 0.1692, 0.1696, 0.014], ["C", 0.3356, 0.5046, 0.0109], ["C", 0.5005, 0.8364, 0.015], ["C", 0.501, 0.3345, 0.0122], ["C", 0.6695, 0.6671, 0.0142], ["C", 0.831, 0.9973, 0.0135], ["C", 0.6692, 0.1657, 0.0127], ["C", 0.8343, 0.4992, 0.0123], ["C", 0.9998, 0.8356, 0.0144], ["C", 0.0009, 0.3348, 0.0136], ["Si", 0.1654, 0.667, 0.0558], ["Si", 0.3338, 0.0013, 0.0555], ["Si", 0.1677, 0.1675, 0.0551], ["Si", 0.3334, 0.5002, 0.0546], ["Si", 0.4999, 0.8341, 0.0561], ["Si", 0.5, 0.3334, 0.0545], ["Si", 0.6674, 0.6662, 0.0555], ["Si", 0.8329, 0.9993, 0.0554], ["Si", 0.6673, 0.1666, 0.055], ["Si", 0.8334, 0.4994, 0.0544], ["Si", 1.0, 0.8336, 0.0556], ["Si", 0.9998, 0.3335, 0.055], ["C", 0.1667, 0.5, 0.0692], ["C", 0.3333, 0.8333, 0.0692], ["C", 0.1667, 1.0, 0.0692], ["C", 0.3333, 0.3333, 0.0692], ["C", 0.5, 0.6667, 0.0692], ["C", 0.5, 0.1667, 0.0692], ["C", 0.6667, 0.5, 0.0692], ["C", 0.8333, 0.8333, 0.0692], ["C", 0.6667, 1.0, 0.0692], ["C", 0.8333, 0.3333, 0.0692], ["C", 0.0, 0.6667, 0.0692], ["C", 0.0, 0.1667, 0.0692], ["Si", 0.1667, 0.5, 0.1109], ["Si", 0.3333, 0.8333, 0.1109], ["Si", 0.1667, 1.0, 0.1109], ["Si", 0.3333, 0.3333, 0.1109], ["Si", 0.5, 0.6667, 0.1109], ["Si", 0.5, 0.1667, 0.1109], ["Si", 0.6667, 0.5, 0.1109], ["Si", 0.8333, 0.8333, 0.1109], ["Si", 0.6667, 1.0, 0.1109], ["Si", 0.8333, 0.3333, 0.1109], ["Si", 0.0, 0.6667, 0.1109], ["Si", 0.0, 0.1667, 0.1109], ["C", 0.1667, 0.6667, 0.1248], ["C", 0.3333, 0.0, 0.1248], ["C", 0.1667, 0.1667, 0.1248], ["C", 0.3333, 0.5, 0.1248], ["C", 0.5, 0.8333, 0.1248], ["C", 0.5, 0.3333, 0.1248], ["C", 0.6667, 0.6667, 0.1248], ["C", 0.8333, 0.0, 0.1248], ["C", 0.6667, 0.1667, 0.1248], ["C", 0.8333, 0.5, 0.1248], ["C", 0.0, 0.8333, 0.1248], ["C", 0.0, 0.3333, 0.1248], ["Si", 0.1667, 0.6667, 0.1663], ["Si", 0.3333, 0.0, 0.1663], ["Si", 0.1667, 0.1667, 0.1663], ["Si", 0.3333, 0.5, 0.1663], ["Si", 0.5, 0.8333, 0.1663], ["Si", 0.5, 0.3333, 0.1663], ["Si", 0.6667, 0.6667, 0.1663], ["Si", 0.8333, 0.0, 0.1663], ["Si", 0.6667, 0.1667, 0.1663], ["Si", 0.8333, 0.5, 0.1663], ["Si", 0.0, 0.8333, 0.1663], ["Si", 0.0, 0.3333, 0.1663], ["C", 1.0, 0.5, 0.1801], ["C", 0.1667, 0.8333, 0.1801], ["C", 0.0, 0.0, 0.1801], ["C", 0.1667, 0.3333, 0.1801], ["C", 0.3333, 0.6667, 0.1801], ["C", 0.3333, 0.1667, 0.1801], ["C", 0.5, 0.5, 0.1801], ["C", 0.6667, 0.8333, 0.1801], ["C", 0.5, 1.0, 0.1801], ["C", 0.6667, 0.3333, 0.1801], ["C", 0.8333, 0.6667, 0.1801], ["C", 0.8333, 0.1667, 0.1801], ["Si", 1.0, 0.5, 0.2218], ["Si", 0.1667, 0.8333, 0.2218], ["Si", 0.0, 0.0, 0.2218], ["Si", 0.1667, 0.3333, 0.2218], ["Si", 0.3333, 0.6667, 0.2218], ["Si", 0.3333, 0.1667, 0.2218], ["Si", 0.5, 0.5, 0.2218], ["Si", 0.6667, 0.8333, 0.2218], ["Si", 0.5, 1.0, 0.2218], ["Si", 0.6667, 0.3333, 0.2218], ["Si", 0.8333, 0.6667, 0.2218], ["Si", 0.8333, 0.1667, 0.2218], ["C", 0.1667, 0.6667, 0.2356], ["C", 0.3333, 0.0, 0.2356], ["C", 0.1667, 0.1667, 0.2356], ["C", 0.3333, 0.5, 0.2356], ["C", 0.5, 0.8333, 0.2356], ["C", 0.5, 0.3333, 0.2356], ["C", 0.6667, 0.6667, 0.2356], ["C", 0.8333, 0.0, 0.2356], ["C", 0.6667, 0.1667, 0.2356], ["C", 0.8333, 0.5, 0.2356], ["C", 0.0, 0.8333, 0.2356], ["C", 0.0, 0.3333, 0.2356], ["H", 0.1667, 0.6667, 0.2592], ["H", 0.3333, 0.0, 0.2592], ["H", 0.1667, 0.1667, 0.2592], ["H", 0.3333, 0.5, 0.2592], ["H", 0.5, 0.8333, 0.2592], ["H", 0.5, 0.3333, 0.2592], ["H", 0.6667, 0.6667, 0.2592], ["H", 0.8333, 0.0, 0.2592], ["H", 0.6667, 0.1667, 0.2592], ["H", 0.8333, 0.5, 0.2592], ["H", 0.0, 0.8333, 0.2592], ["H", 0.0, 0.3333, 0.2592], ["N", 0.8014, 0.6501, 0.6429], ["Si", 0.7737, 0.2437, 0.7676], ["O", 0.3033, 0.8298, 0.9155], ["N", 0.6948, 0.8159, 0.7646], ["O", 0.8516, 0.1536, 0.9628], ["O", 0.3761, 0.4193, 0.8404], ["Sc", 0.8017, 0.4886, 0.6673], ["O", 0.7116, 0.7364, 0.9192], ["N", 0.391, 0.0248, 0.8628], ["N", 0.0143, 0.017, 0.9629], ["Sc", 0.6617, 0.8349, 0.8865], ["N", 0.6478, 0.0939, 0.8479], ["Si", 0.019, 0.7414, 0.7948], ["O", 0.6124, 0.2184, 0.7656], ["O", 0.8229, 0.317, 0.7998], ["Sc", 0.4699, 0.1909, 0.735], ["Sc", 0.1108, 0.4702, 0.7215], ["O", 0.6584, 0.8107, 0.6389], ["Sc", 0.1981, 0.5176, 0.94], ["Si", 0.9948, 0.295, 0.8909], ["Si", 0.5091, 0.5767, 0.8303], ["O", 0.3401, 0.0715, 0.6988], ["O", 0.9014, 0.5868, 0.8077], ["O", 0.194, 0.6618, 0.6869], ["O", 1.0, 0.7037, 0.881], ["O", 0.014, 0.5282, 0.6408], ["O", 0.1675, 0.3332, 0.64], ["N", 0.8974, 0.0205, 0.8095], ["O", 0.9811, 0.7714, 0.7608], ["Sc", 0.6878, 0.6645, 0.7339], ["O", 0.184, 0.7745, 0.7962], ["N", 0.1787, 0.8618, 0.9633], ["N", 0.338, 0.1717, 0.6447], ["N", 0.1028, 0.9586, 0.9129], ["Si", 0.749, 0.3761, 0.8911], ["O", 0.862, 0.3653, 0.7417], ["Si", 0.324, 0.8506, 0.9501], ["Sc", 0.1611, 0.0373, 0.7365], ["Sc", 0.6796, 0.1584, 0.9384], ["O", 0.5167, 0.9726, 0.6962], ["N", 0.323, 0.1596, 0.959], ["O", 0.0994, 0.8547, 0.7084], ["Sc", 0.1552, 0.992, 0.6676], ["N", 0.6531, 0.303, 0.9604], ["Si", 0.9592, 0.1077, 0.7153], ["O", 0.3226, 0.7083, 0.9659], ["O", 0.1856, 0.4107, 0.7533], ["O", 0.6522, 0.6888, 0.69], ["Sc", 0.8881, 0.7066, 0.9226], ["Sc", 0.319, 0.8645, 0.7147], ["O", 0.6937, 0.4831, 0.7562], ["Sc", 0.3601, 0.4913, 0.8854], ["Si", 0.4974, 0.0786, 0.8309], ["Si", 0.0159, 0.7098, 0.7291], ["O", 0.7791, 0.0986, 0.7681], ["N", 0.4794, 0.57, 0.7485], ["Sc", 0.5024, 0.3207, 0.9337], ["N", 0.4243, 0.6149, 0.9214], ["Sc", 0.8408, 0.1727, 0.8262], ["O", 0.1013, 0.1119, 0.6966], ["N", 0.6354, 0.3234, 0.7018], ["Sc", 0.5082, 0.1556, 0.6688], ["Si", 0.6557, 0.6635, 0.6554], ["O", 0.4703, 0.6576, 0.8049], ["Sc", 0.3542, 0.2249, 0.8564], ["Si", 0.0073, 0.1632, 0.9482], ["Si", 0.3281, 0.4184, 0.7385], ["Si", 0.8371, 0.9806, 0.7737], ["Sc", 0.9877, 0.1629, 0.6607], ["N", 0.3166, 0.9775, 0.7525], ["O", 0.3107, 0.6637, 0.6373], ["N", 0.8686, 0.8987, 0.8687], ["Si", 0.5124, 0.7117, 0.7707], ["O", 0.8483, 0.6783, 0.9641], ["O", 0.4097, 0.7869, 0.7622], ["O", 0.3294, 0.2634, 0.7426], ["N", 0.147, 0.3232, 0.9605], ["Si", 0.7565, 0.43, 0.7283], ["O", 0.4519, 0.9672, 0.8041], ["Sc", 0.1981, 0.8736, 0.8845], ["O", 0.5346, 0.5171, 0.9622], ["O", 0.2974, 0.4332, 0.703], ["O", 0.5147, 0.0039, 0.6396], ["O", 0.1504, 0.4395, 0.898], ["O", 0.9889, 0.2677, 0.7042], ["O", 0.6528, 0.5643, 0.8238], ["O", 0.8236, 0.0119, 0.693], ["O", 0.5321, 0.6697, 0.8608], ["O", 0.0, 0.8406, 0.8207], ["O", 0.4841, 0.9834, 0.9632], ["O", 0.8688, 0.3277, 0.9041], ["Si", 0.1633, 0.0083, 0.9485], ["O", 0.7735, 0.4251, 0.8568], ["Sc", 0.8538, 0.6385, 0.8495], ["Si", 0.1751, 0.6662, 0.6527], ["N", 0.1289, 0.0811, 0.8569], ["O", 0.6059, 0.9816, 0.9028], ["O", 0.7451, 0.5043, 0.9094], ["O", 0.0321, 0.514, 0.9629], ["N", 0.988, 0.1485, 0.91], ["Si", 0.5575, 0.0725, 0.8806], ["Sc", 0.6479, 0.9566, 0.6691], ["Sc", 0.3384, 0.3617, 0.6655], ["O", 0.9804, 0.2643, 0.8567], ["O", 0.1699, 0.8136, 0.6407], ["O", 0.389, 0.325, 0.8953], ["O", 0.5032, 0.2324, 0.822], ["N", 0.5942, 0.2214, 0.9017], ["N", 0.9721, 0.0393, 0.7474], ["Sc", 0.6861, 0.4089, 0.8017], ["O", 0.6277, 0.8008, 0.9656], ["N", 0.8686, 0.5876, 0.7106], ["Si", 0.3375, 0.876, 0.7786], ["O", 0.1293, 0.66, 0.7387], ["Si", 0.0247, 0.0281, 0.8891], ["Si", 0.9734, 0.9701, 0.836], ["Si", 0.5702, 0.6666, 0.942], ["N", 0.503, 0.5165, 0.6417], ["N", 0.0101, 0.0064, 0.6414], ["O", 0.8125, 0.1404, 0.6398], ["O", 0.6707, 0.3222, 0.6399]]}, "definitions": "The barrier for holes is the channel's valence edge less the insulator's, and that for electrons is the insulator's conduction edge less the channel's. By our own rule, the glass's valence edge passes over one filled level for every 20 anions, which in oxides usually puts it 0.2 to 0.7 eV under the highest, and with nitrogen can put it further. Its conduction edge passes over up to as many empty levels that are spread over fewer than ten atoms.", "run_times": ["r²SCAN and HSE06 on the channel's crystal (8 atoms): 8 s on 16 vCPUs (Intel Xeon).", "melt, quench and vibrations of the glass with PET-MAD, 6 runs (116 atoms): 2,148 to 4,333 s each on 4 vCPUs (AMD EPYC).", "r²SCAN relaxation of the glass in the DFT code, 6 runs (116 atoms): 137 to 401 s each on 16 vCPUs (AMD EPYC, Intel Xeon).", "levels of the glass in the DFT code, once with HSE06 and twice with dielectric-dependent PBE0, 6 runs (116 atoms): 233 to 393 s each on 16 vCPUs (AMD EPYC, Intel Xeon).", "melt and quench of the insulator on the channel with PET-MAD, 10 runs (289 atoms): 1,191 to 6,418 s each on 16 vCPUs (AMD EPYC, Intel Xeon).", "r²SCAN relaxation of the stack in the DFT code, 10 runs (385 atoms): 207 to 431 s each on 16 vCPUs (Intel Xeon)."]}